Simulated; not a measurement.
{"formula": "Ca5Bi3F", "space_group": "I4/mcm", "property": "point defect", "of": {"defect": "Li on Ca's site", "site": ["Ca", "16l", 0.1466, 0.6466, 0.1421]}, "method": {"name": "HSE06 supercell at one k-point, with the atoms held where r²SCAN+rVV10 left them after a search in PBEsol, and corrected for its size", "program": "VASP 6.6.1, with our DFT code for the band gap and the permittivities, and pydefect 0.10.1 for the correction"}, "notes": ["Only the nearest neighbours are listed, so longer bonds may be left out.", "A shallow level's depth isn't the hybrid's own, since the model takes its mass and permittivity from the study in r²SCAN.", "The remaining notes are on the crystal's structure and ground state.", "Without spin–orbit coupling, the gap in r²SCAN+rVV10 of a compound of Pb, Bi or Po can be far wider than the real one, as it is in PbTe and Bi₂Te₃.", "With spin–orbit coupling a gap in r²SCAN+rVV10 is usually too narrow, so it needn't be nearer the real one than the gap without."], "caution": "Some of these results are doubtful; see the notes after them.", "structure": {"cell": {"a": 8.601, "c": 13.937}, "sites": [["Ca", "4c", 0, 0, 0], ["Ca", "16l", 0.1466, 0.6466, 0.1421], ["Bi", "4a", 0, 0, 0.25], ["Bi", "8h", 0.3429, 0.8429, 0], ["F", "4b", 0, 0.5, 0.25]], "relaxed_in": "r²SCAN+rVV10", "starting_structure": "a guess, made by putting other elements into another crystal's structure, and relaxing or resizing it with learned potentials"}, "values": {"host_band_gap_eV": 0.42, "stable_charges": [0, -1], "transition_levels": [{"charges": "0/-1", "above_valence_band_eV": 0.0, "below_conduction_band_eV": 0.42, "kind": "shallow acceptor"}]}, "ground_state": {"method": "r²SCAN+rVV10", "program": "our DFT code", "energy_above_hull_meV_per_atom": 0, "magnetic_order": "none"}, "notes_on_the_results": {"notes": ["Charges from +1 to −1 were calculated, in a supercell of 72 atoms whose images lie 12.2 Å apart. There, at one mean-value k-point, away from Γ, VASP relaxed nine defect structures with PBEsol, and then, with r²SCAN+rVV10, the best at each charge that the defect held. A relaxation stops, often at its first step in the second functional, once it is predicted to gain under 4 meV more in the first or 8 meV in the second, and that gain is counted. One that runs out of steps may have up to 50 meV left. The size correction (after Kumagai and Oba) uses a static permittivity of 18 to 25 by axis, from our DFT code's perturbation theory with r²SCAN. That functional gives this crystal a direct gap of only 0.48 eV, so the permittivity is a rough one, from a coarse k-mesh that avoids the points of high symmetry. Of two sites it is on the one that is lowest at a charge of −1, by 0.24 eV in PBEsol. Its other charges were started only there, and on another site its levels may differ.", "VASP then ran HSE06 on two of the defect's structures and on the perfect cell, with the atoms held. Those are the states that were stable in r²SCAN or might become so, and the hybrid hasn't tested any other charge. The valence-band top is the perfect cell's highest level, moved by r²SCAN's step from its k-point to the true top, and the gap of 0.4 eV is HSE06's by our DFT code. Spin–orbit coupling is left out, and may narrow that gap by up to about 1 eV.", "As the Fermi level rises through the gap, the defect's charge goes from 0 to −1. (0/−1) is shallow: no deeper state of its hole was found, and a hydrogen-like model with a calculated band mass of 0.29 free-electron masses binds it by under 0.01 eV. No positive state was found to be stable in the gap.", "Counting from the valence-band top, the study from r²SCAN+rVV10's energies, in the same gap, has (0/−1) shallow, under 0.01 eV from the valence-band top by a hydrogen-like model.", "At a charge of −1, it has 1 F at 2.29 Å and 3 Bi at 2.95 to 3.01 Å, where Ca had 1 F at 2.33 Å and 3 Bi at 3.10 to 3.28 Å, and lies 0.4 Å off the site.", "In HSE06 some of the charge is in a band at a charge of 0, so that state is left out.", "These further numbers aren't settled. A state at a charge of 0 isn't counted, since some of the charge is in a band. If it is counted, then by HSE06's own states, at 0 and −1, (0/−1) lies 0.19 eV inside the valence band. The energy of so spread a hole depends on the cell. At its one k-point, the perfect crystal's highest filled level lies 0.35 eV below the valence-band top, and the hole gains up to 0.06 eV by exchange with itself."], "on_the_method": {"known_error": "Only two deep acceptors' levels were checked, which were 0.06 and 0.13 eV deeper than measured."}}, "run_times": {"this_property": ["Our DFT code, r²SCAN single point, 2 runs (18 atoms): 12 s (16 k-points) and 19 s (75 k-points) on 4 vCPUs (AMD EPYC).", "Our DFT code, r²SCAN single point with band energies (18 atoms, 75 k-points, bands at 49 k-points): 19 s on 16 vCPUs (AMD EPYC).", "Our DFT code, r²SCAN single point with band energies (18 atoms, 75 k-points, bands at 3 k-points): 18 s on 4 vCPUs (AMD EPYC).", "Our DFT code, HSE06 single point with band energies (18 atoms, 32 k-points, bands at 1 k-point): 2.6 min on 16 vCPUs (AMD EPYC).", "Our DFT code, r²SCAN single point with band energies (18 atoms, 75 k-points, bands at 4 k-points): 16 s on 4 vCPUs (AMD EPYC).", "Our DFT code, r²SCAN DFPT permittivity and Born charges with their ground state (18 atoms, 16 k-points): 2.9 min on 16 vCPUs (AMD EPYC).", "Our DFT code, r²SCAN DFPT Γ-point phonons with their ground state (18 atoms, 16 k-points): 18 min on 16 vCPUs (AMD EPYC).", "pydefect, finite-size charge corrections, 11 runs: 2 to 3 s each on 4 vCPUs (AMD EPYC), summing to 23 s.", "Its runs, timed or not, include those on the perfect crystal, and the semilocal search for the defect's structures."]}}